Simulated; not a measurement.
{"formula": "Gd4OsCl4", "space_group": "C2/c", "property": "relaxed structure and formation energy", "method": {"name": "r²SCAN+rVV10", "program": "dft"}, "notes": ["A learned potential took the relaxation's first steps, and DFT finished it. No distortion of lower symmetry was looked for, except any that an order of spins or orbitals brings, so the crystal may be unstable against one.", "The values with spin–orbit coupling rest on a further run, with no atom moved and the spins started along c. All the others leave it out.", "The hull is built from a list of measured and predicted phases of these elements, in the same method. Most of those were relaxed by a learned potential and then loosely by DFT, which in a few left the potential's cell as it was.", "In our tests the cohesive energies of 22 transition metals missed by 0.4 eV per atom on average, and a compound carries its elements' errors in proportion.", "A label such as Gd1 counts that element's sites, in the structure's order.", "The formation energy is relative to ferromagnetic hcp Gd, hcp Os and Cl₂ molecules.", "Our list of phases has no other structure of this formula, so none was compared.", "A non-collinear magnetic order, of which none was calculated, may be lower.", "r²SCAN+rVV10 can choose the wrong magnetic order, or give one to a crystal that really has none."], "caution": "Some of these results are doubtful; see the notes after them.", "structure": {"cell": {"a": 12.259, "b": 12.07, "c": 6.515, "beta": 90.3}, "sites": [["Gd", "8f", 0.0771, 0.1838, 0.4879], ["Gd", "8f", 0.1813, 0.0776, 0.007], ["Os", "4e", 0, 0.9942, 0.25], ["Cl", "8f", 0.1189, 0.3018, 0.0919], ["Cl", "8f", 0.1992, 0.3846, 0.593]], "relaxed_in": "r²SCAN+rVV10", "before_relaxation": {"source": "a guess, made by putting other elements into another crystal's structure, and relaxing or resizing it with learned potentials", "space_group": "C2/c", "cell": {"a": 12.33, "b": 12.185, "c": 6.582, "beta": 90.7}, "sites": [["Gd", "8f", 0.0769, 0.1833, 0.4881], ["Gd", "8f", 0.182, 0.076, 0.0111], ["Os", "4e", 0, 0.992, 0.25], ["Cl", "8f", 0.1202, 0.2983, 0.0971], ["Cl", "8f", 0.199, 0.3842, 0.6019]]}}, "values": {"formation_energy_eV_per_atom": -1.742, "energy_above_hull_meV_per_atom": 0, "cohesive_energy_eV_per_atom": 5.19, "band_gap_eV": 0.66, "gap_is_direct": true, "least_direct_gap_eV": 0.66, "density_g_per_cm3": 6.62, "volume_Å3_per_atom": 26.78, "magnetic_order": "antiferromagnetic", "kind_of_order_is_decided_in_this_method": false, "net_moment_μB_per_formula_unit": 0.0, "formation_energy_with_spin_orbit_eV_per_atom": -1.739, "band_gap_with_spin_orbit_eV": 0.57, "dimensions_of_bonding": 3, "is_polar": false, "nearest_neighbours_Å": {"Gd–Cl": 2.83, "Gd–Os": 2.9}, "neighbours": {"Gd1": "4 Cl at 2.84 to 2.99 Å, 2 Os at 2.90 and 2.92 Å and 4 Gd (1 at 3.41, 1 at 3.42 and 2 at 3.62 Å)", "Gd2": "4 Cl at 2.83 to 3.02 Å, 2 Os at 2.91 and 2.92 Å and 6 Gd at 3.41 to 3.83 Å", "Os": "8 Gd (2 at 2.90, 2 at 2.91 and 4 at 2.92 Å) and 2 Os at 3.26 Å", "Cl1": "4 Gd at 2.84 to 2.99 Å", "Cl2": "4 Gd at 2.83 to 3.02 Å"}, "lowest_mixture_of_other_formulas": [{"formula": "GdCl2", "space_group": "R3m", "share_of_atoms": 0.667, "formation_energy_eV_per_atom": -2.429, "structure_is_from": "Alexandria"}, {"formula": "Gd5Os2", "space_group": "C2/c", "share_of_atoms": 0.292, "formation_energy_eV_per_atom": -0.168, "structure_is_by_analogy": true}, {"formula": "GdOs2", "space_group": "P6_3/mmc", "share_of_atoms": 0.042, "formation_energy_eV_per_atom": -0.239, "structure_is_from": "the Materials Project"}], "energy_above_that_mixture_meV_per_atom": -64}, "notes_on_the_results": {"notes": ["Through its 4 Cl, Gd1 shares edges with 3 Gd, and corners with 6 Gd (Gd–Cl–Gd 73 to 157°). Through its 4 Cl, Gd2 shares edges with 2 Gd, and corners with 8 Gd (Gd–Cl–Gd 73 to 157°). That count leaves out Os.", "The relaxed crystal is itself among the listed phases, one built by analogy with a form of Y₄OsBr₄.", "The magnetic order is undecided, since the lowest states are too close to rank with confidence.", "The gap depends on the order: in r²SCAN+rVV10 and on the same k-points, another state, with a net moment of 7.0 μB per formula unit, has a gap that is 0.17 eV narrower.", "The band gap is direct, at the zone-boundary point k = (0.5, 0.5, 0). The valence bands are as high at the zone-boundary point k = (1, 0, 0), to within 0.01 eV. Here k is in the reciprocal axes of the conventional cell.", "At its size, the gap in r²SCAN+rVV10 is typically 20 to 40% too narrow, by our tests, and can be under half the real one."], "on_the_method": {"known_error": "On compounds with a large volume per atom in our tests, it missed measured formation enthalpies by 0.06 eV per atom and volumes by 1.7% on average. Its competing phases and elements may have used any of our builds. Put on one zero, their energies agreed within 0.13 meV per atom in nine of ten, but about one magnetic run in fifty ended in another state."}}, "run_times": {"relaxation_and_ground_state": ["The learned potential PET-OMat, first guess at the structure, which DFT may not use (18 atoms): 8 s on 4 vCPUs (AMD EPYC).", "r²SCAN+rVV10 single point (18 atoms, 24 k-points, spin-polarised): 82 s on 16 vCPUs (Intel Xeon).", "r²SCAN+rVV10 relaxation, 2 runs (spin-polarised): 19 s (18 atoms, 48 k-points, 4 steps) and 31 s (36 atoms, 24 k-points, 5 steps) on 16 vCPUs (AMD EPYC).", "r²SCAN+rVV10 single point, 84 runs (spin-polarised): from 5 s (18 atoms, 24 k-points, light settings) to 2.3 min (18 atoms, 96 k-points) on 16 vCPUs, summing to 28 min.", "r²SCAN+rVV10 single point with band energies, 3 runs (18 atoms, spin-polarised): from 18 s (24 k-points, bands at 10 k-points) to 2.0 min (96 k-points, bands at 78 k-points) on 16 vCPUs, summing to 3.8 min.", "r²SCAN+rVV10+SOC single point with band energies (18 atoms, 24 k-points, bands at 10 k-points): 97 s on 16 vCPUs (Intel Xeon).", "Together these used 9.5 vCPU-hours."]}}